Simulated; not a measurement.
{"formula": "Ba6Pd2P", "space_group": "Pnnm", "property": "magnetic ground state among collinear orders", "method": {"name": "r²SCAN", "program": "dft", "known_error": "On metals with no moment on V to Ni or in an f shell in our tests, it told rightly whether a magnet has a net moment or is an antiferromagnet in 4 of 7, gave moments to 7 of 18 that have no magnetic order, and made weak magnets' moments several times too large. Its competing phases and elements may have used any of our builds. Put on one zero, their energies agreed within 0.13 meV per atom in nine of ten, but about one magnetic run in fifty ended in another state."}, "notes": ["The moments are spins alone, and a site's is that within a sphere whose radius is about 0.4 of its atom's shortest bond.", "The polarisation is averaged over about 0.1 eV."], "caution": "Some of these results are doubtful; see the notes after them.", "structure": {"cell": {"a": 7.67, "b": 8.067, "c": 13.487}, "sites": [["Ba", "4g", 0.2199, 0.1671, 0], ["Ba", "8h", 0.2383, 0.6735, 0.1629], ["Pd", "4e", 0, 0, 0.1783], ["P", "2c", 0, 0.5, 0]], "relaxed_in": "r²SCAN", "starting_structure": "a calculated one from the Alexandria database"}, "values": {"magnetic_order": "ferromagnetic", "kind_of_order_is_decided_in_this_method": false, "net_moment_μB_per_formula_unit": 0.84, "magnetisation_T": 0.023, "site_moments_μB": {"P": 0.04}, "spin_polarisation_at_fermi_level_percent": 7, "list_of_orders": [{"order": "parallel spins", "energy_meV_per_magnetic_atom": 0}, {"order": "no moments", "energy_meV_per_magnetic_atom": 16.9}]}, "ground_state": {"method": "r²SCAN", "program": "dft", "energy_above_hull_meV_per_atom": 54}, "notes_on_the_results": {"notes": ["By their coarse meshes of k-points, the list's energies can be several meV off.", "The magnetic order is undecided, since a rougher run with opposed spins, which are slight within the atomic spheres, ended near or below parallel spins and wasn't followed up. The values are for the lowest of the other states. DFT often gives a metal weak moments that the real one lacks, so this one's may not be real.", "No state is clearly lower than this one, of those found from seven collinear starts. The list's distances and energies, per magnetic atom, are from rougher runs with fewer k-points, on the structure relaxed from parallel spins. With the two compared states relaxed and with the full k-points, the best other state lies 15.3 meV per magnetic atom higher. Most of the moment lies outside the spheres of the atoms that count as magnetic, so these energies aren't couplings between those atoms' spins. One rougher run, whose opposed spins are slight within the atomic spheres, ended 1.0 meV per magnetic atom below parallel spins, and isn't counted among the other states. So parallel spins may lead by less or not at all. The atoms that count as magnetic here are 2/3 of the Ba and all of the P."]}}